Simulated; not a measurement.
{"material": "amorphous Co₇₁Hf₂₀Zr₉", "nominal_atomic_percent": {"Co": 71.0, "Hf": 20.0, "Zr": 9.0}, "how_its_cells_were_made": "The learned potential PET-OMat-S 1.0 cooled 4 melts of about 100 atoms (starting temperature 2000 to 2100 K) at 15 to 16 K/ps, with its pressure corrected to DFT's, to 45% of their starting temperature, and then to 300 K in a few ps. VASP, in r²SCAN at one k-point, with collinear spin from a ferromagnetic start, then relaxed each glass's atoms and volume at 0 K. So fast a quench leaves more disorder than a real glass has, and the composition may really crystallise or unmix.", "cell": "Number 3 of 4. One cell's values scatter about the glass's.", "atoms_in_the_cell": {"Co": 70, "Hf": 20, "Zr": 9}, "structure": {"method": "A learned potential's quench, relaxed in r²SCAN by VASP.", "cubic_cell_side_angstrom": 11.108, "positions_angstrom": {"Co": [[8.96, 7.17, 8.45], [1.84, 7.03, 10.66], [0.19, 4.0, 7.46], [4.19, 9.5, 8.27], [7.57, 5.2, 7.92], [9.58, 5.54, 6.78], [10.62, 3.68, 4.97], [0.35, 9.91, 6.85], [7.58, 0.59, 3.24], [0.15, 0.03, 1.7], [3.01, 1.42, 5.8], [9.72, 0.23, 7.88], [3.62, 10.19, 1.43], [6.73, 8.0, 0.32], [7.67, 7.27, 6.42], [9.55, 4.96, 3.05], [2.22, 1.09, 1.65], [2.92, 5.07, 10.11], [1.13, 1.25, 3.9], [3.51, 6.98, 8.68], [10.49, 2.22, 8.98], [9.25, 2.01, 4.13], [3.71, 8.56, 10.5], [1.51, 4.73, 3.32], [1.81, 8.97, 8.94], [5.08, 8.01, 6.26], [5.18, 4.15, 0.24], [1.71, 10.04, 2.91], [6.75, 8.13, 2.78], [0.58, 8.63, 4.79], [1.93, 7.37, 3.53], [4.21, 3.39, 6.32], [5.4, 1.82, 10.08], [3.31, 2.69, 10.57], [7.69, 1.04, 8.99], [10.88, 8.73, 2.57], [4.95, 6.44, 10.73], [2.25, 3.51, 1.23], [8.7, 8.49, 10.38], [5.71, 5.7, 6.58], [8.95, 7.17, 1.36], [8.9, 9.47, 6.5], [9.52, 0.01, 10.36], [7.44, 1.1, 0.41], [4.81, 8.14, 1.41], [7.82, 6.1, 10.32], [0.68, 1.46, 10.92], [6.26, 6.83, 4.53], [1.84, 3.57, 5.71], [4.35, 10.36, 5.89], [2.49, 10.97, 7.49], [6.55, 3.19, 6.91], [9.59, 4.76, 9.14], [5.23, 3.88, 2.51], [6.3, 10.07, 7.35], [2.63, 5.27, 7.3], [8.12, 9.82, 8.65], [3.6, 0.31, 3.58], [0.64, 0.09, 8.96], [10.37, 7.75, 6.52], [10.4, 9.02, 8.71], [9.52, 2.54, 11.05], [5.95, 10.31, 2.23], [9.27, 4.77, 0.69], [10.28, 6.7, 10.48], [5.65, 4.36, 4.61], [2.37, 8.22, 1.47], [9.0, 3.14, 7.35], [9.4, 1.08, 1.73], [1.95, 10.52, 5.18]], "Hf": [[10.13, 10.63, 4.29], [3.42, 5.77, 1.67], [0.62, 6.51, 8.41], [0.58, 5.94, 5.31], [2.28, 2.66, 8.32], [2.49, 8.24, 6.57], [4.06, 8.78, 3.8], [4.94, 1.52, 1.38], [0.19, 1.53, 6.35], [0.31, 9.17, 0.01], [7.46, 3.45, 9.96], [7.68, 2.98, 2.15], [0.57, 4.2, 10.53], [5.07, 1.16, 7.75], [11.04, 2.96, 2.28], [8.05, 4.34, 5.1], [0.27, 6.35, 1.75], [3.16, 2.93, 3.58], [6.88, 9.62, 4.82], [7.99, 1.01, 6.23]], "Zr": [[6.81, 5.8, 1.88], [3.59, 5.76, 4.93], [5.67, 1.6, 4.59], [6.19, 7.58, 8.7], [9.09, 7.38, 4.03], [4.89, 4.42, 8.69], [6.03, 10.31, 10.41], [2.99, 0.1, 10.21], [8.58, 9.76, 1.6]]}}, "density": {"method": "The volume that VASP's r²SCAN gave after the learned potential's quench.", "known_error": "Against 31 measured amorphous metals it was 3% high on average, and its root-mean-square error in a change was 9%.", "g_per_cm3": 10.3}}